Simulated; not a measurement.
{"material": "amorphous Ge₀.₉Y₀.₁O₁.₉₅ on GaN", "family": "amorphous insulators on GaN and silicon carbide", "design": {"channel": "GaN", "host": "Ge", "guest": "Y", "share": 0.1, "nitrogen": 0}, "what": "one periodic stack of amorphous Ge₀.₉Y₀.₁O₁.₉₅ and GaN(0001), with two interfaces", "formula": "Ga120Y4Ge36H18N120O87", "method": "Quenched from the melt with the learned potential PET-MAD, and partly relaxed in r²SCAN with the channel's inner planes held. The barriers use this stack's line-up, HSE06 edges for the channel, and dielectric-dependent PBE0 edges for the vibrating glass. The channel is two mirrored halves, whose backs are capped with hydrogen and face each other across a gap.", "check_against_measurements": {"summary": "Barriers for holes were compared with 18 photoemission values from three groups, mostly of simple oxides on GaN. A change of insulator within one group's values was 0.63 eV off, against 1.03 eV for predicting no change, but among the metal oxides alone it was hardly better than predicting no change. Barriers for electrons failed the same check (1.6 eV off, no better than no change), and oxynitrides, the interface's own dipole and the other properties are unchecked.", "properties": {"barrier for holes": {"bar": "missed, with an error in a change of 0.63 eV, where 0.5 was allowed and predicting no change gives 1.03", "least_change_taken_as_resolved": "0.65 eV"}}, "failed": {"barrier for electrons": "an error in a change of 1.63 eV, against a bar of 0.50 and 1.60 for predicting no change"}}, "known_limit": "Against 12 measured cases on GaN and SiC, ten of this method's conduction edges were within about 0.8 eV, as often high as low. MgO's was about 3 eV too low, and that of an oxide of Al and Ti 1.5 eV too high. So a change in the barrier for electrons between insulators was no better than predicting none.", "caveats": ["By our own rule, a cell is partly crystallised if its cations' strongest Bragg peak is over half a perfect crystal's. Glassy ones have 0.15 to 0.4 of it, and some lie between.", "The hybrid's gaps of these glasses can miss those of real films by about 2 eV either way. Silica's is 9.9 eV against a measured 8.9 (Afanas'ev and Stesmans, 2000), and MgO's barriers on GaN are 2.3 eV for holes and 0.1 for electrons, against a measured 1.2 and 2.8 (Supardan and colleagues, 2019)."], "quench_ps": 14.1, "partly_crystallised": false, "strongest_bragg_peak_of_the_cations": 0.206, "barriers_ev": {"electrons": 0.491, "holes": 2.607}, "r2scan_gap_at_one_k_point_ev": 2.325, "largest_force_left_ev_angstrom": 0.048, "structure_from_learned_potential": {"lattice_angstrom": [[9.567, 5.524, 0.0], [-9.567, 5.524, 0.0], [0.0, 0.0, 47.553]], "sites_fractional": [["Ga", 0.0026, 0.497, 0.5872], ["Ga", 0.1707, 0.835, 0.5876], ["Ga", 0.9925, 0.9993, 0.5939], ["Ga", 0.1733, 0.3369, 0.5924], ["Ga", 0.3356, 0.6662, 0.589], ["Ga", 0.3341, 0.1649, 0.593], ["Ga", 0.5058, 0.4984, 0.5898], ["Ga", 0.6654, 0.8376, 0.5902], ["Ga", 0.5001, 0.0022, 0.5881], ["Ga", 0.669, 0.3287, 0.5916], ["Ga", 0.8399, 0.6667, 0.5884], ["Ga", 0.8388, 0.1702, 0.5887], ["N", 0.1695, 0.666, 0.5749], ["N", 0.3336, 0.0032, 0.5758], ["N", 0.1645, 0.1638, 0.5795], ["N", 0.3395, 0.4998, 0.5767], ["N", 0.5014, 0.8344, 0.5753], ["N", 0.5014, 0.3276, 0.5771], ["N", 0.6722, 0.6723, 0.5778], ["N", 0.8323, 0.0003, 0.5766], ["N", 0.6706, 0.1665, 0.5759], ["N", 0.8323, 0.4968, 0.5758], ["N", 0.001, 0.8382, 0.5771], ["N", 0.0073, 0.3329, 0.5759], ["Ga", 0.1675, 0.6668, 0.5347], ["Ga", 0.3335, 0.0014, 0.5353], ["Ga", 0.1663, 0.1659, 0.5373], ["Ga", 0.3338, 0.4995, 0.5358], ["Ga", 0.5003, 0.8335, 0.5351], ["Ga", 0.4999, 0.3314, 0.5362], ["Ga", 0.6671, 0.6677, 0.5359], ["Ga", 0.8335, 0.9997, 0.5357], ["Ga", 0.6674, 0.1671, 0.5353], ["Ga", 0.8323, 0.4987, 0.5352], ["Ga", 0.9999, 0.835, 0.5358], ["Ga", 0.0017, 0.3331, 0.5352], ["N", 0.0, 0.5, 0.522], ["N", 0.1667, 0.8333, 0.522], ["N", 0.0, 0.0, 0.522], ["N", 0.1667, 0.3333, 0.522], ["N", 0.3333, 0.6667, 0.522], ["N", 0.3333, 0.1667, 0.522], ["N", 0.5, 0.5, 0.522], ["N", 0.6667, 0.8333, 0.522], ["N", 0.5, 0.0, 0.522], ["N", 0.6667, 0.3333, 0.522], ["N", 0.8333, 0.6667, 0.522], ["N", 0.8333, 0.1667, 0.522], ["Ga", 0.0, 0.5, 0.4808], ["Ga", 0.1667, 0.8333, 0.4808], ["Ga", 0.0, 0.0, 0.4808], ["Ga", 0.1667, 0.3333, 0.4808], ["Ga", 0.3333, 0.6667, 0.4808], ["Ga", 0.3333, 0.1667, 0.4808], ["Ga", 0.5, 0.5, 0.4808], ["Ga", 0.6667, 0.8333, 0.4808], ["Ga", 0.5, 0.0, 0.4808], ["Ga", 0.6667, 0.3333, 0.4808], ["Ga", 0.8333, 0.6667, 0.4808], ["Ga", 0.8333, 0.1667, 0.4808], ["N", 0.1667, 0.6667, 0.4673], ["N", 0.3333, 1.0, 0.4673], ["N", 0.1667, 0.1667, 0.4673], ["N", 0.3333, 0.5, 0.4673], ["N", 0.5, 0.8333, 0.4673], ["N", 0.5, 0.3333, 0.4673], ["N", 0.6667, 0.6667, 0.4673], ["N", 0.8333, 1.0, 0.4673], ["N", 0.6667, 0.1667, 0.4673], ["N", 0.8333, 0.5, 0.4673], ["N", 0.0, 0.8333, 0.4673], ["N", 1.0, 0.3333, 0.4673], ["Ga", 0.1667, 0.6667, 0.4262], ["Ga", 0.3333, 1.0, 0.4262], ["Ga", 0.1667, 0.1667, 0.4262], ["Ga", 0.3333, 0.5, 0.4262], ["Ga", 0.5, 0.8333, 0.4262], ["Ga", 0.5, 0.3333, 0.4262], ["Ga", 0.6667, 0.6667, 0.4262], ["Ga", 0.8333, 1.0, 0.4262], ["Ga", 0.6667, 0.1667, 0.4262], ["Ga", 0.8333, 0.5, 0.4262], ["Ga", 0.0, 0.8333, 0.4262], ["Ga", 1.0, 0.3333, 0.4262], ["N", 0.0, 0.5, 0.4127], ["N", 0.1667, 0.8333, 0.4127], ["N", 0.0, 0.0, 0.4127], ["N", 0.1667, 0.3333, 0.4127], ["N", 0.3333, 0.6667, 0.4127], ["N", 0.3333, 0.1667, 0.4127], ["N", 0.5, 0.5, 0.4127], ["N", 0.6667, 0.8333, 0.4127], ["N", 0.5, 0.0, 0.4127], ["N", 0.6667, 0.3333, 0.4127], ["N", 0.8333, 0.6667, 0.4127], ["N", 0.8333, 0.1667, 0.4127], ["Ga", 0.0, 0.5, 0.3716], ["Ga", 0.1667, 0.8333, 0.3716], ["Ga", 0.0, 0.0, 0.3716], ["Ga", 0.1667, 0.3333, 0.3716], ["Ga", 0.3333, 0.6667, 0.3716], ["Ga", 0.3333, 0.1667, 0.3716], ["Ga", 0.5, 0.5, 0.3716], ["Ga", 0.6667, 0.8333, 0.3716], ["Ga", 0.5, 0.0, 0.3716], ["Ga", 0.6667, 0.3333, 0.3716], ["Ga", 0.8333, 0.6667, 0.3716], ["Ga", 0.8333, 0.1667, 0.3716], ["N", 0.1667, 0.6667, 0.3581], ["N", 0.3333, 1.0, 0.3581], ["N", 0.1667, 0.1667, 0.3581], ["N", 0.3333, 0.5, 0.3581], ["N", 0.5, 0.8333, 0.3581], ["N", 0.5, 0.3333, 0.3581], ["N", 0.6667, 0.6667, 0.3581], ["N", 0.8333, 1.0, 0.3581], ["N", 0.6667, 0.1667, 0.3581], ["N", 0.8333, 0.5, 0.3581], ["N", 0.0, 0.8333, 0.3581], ["N", 1.0, 0.3333, 0.3581], ["H", 0.3333, 1.0, 0.3367], ["H", 0.1667, 0.1667, 0.3367], ["H", 0.3333, 0.5, 0.3367], ["H", 0.5, 0.8333, 0.3367], ["H", 0.6667, 0.6667, 0.3367], ["H", 0.6667, 0.1667, 0.3367], ["H", 0.8333, 0.5, 0.3367], ["H", 0.0, 0.8333, 0.3367], ["H", 1.0, 0.3333, 0.3367], ["Ga", 0.0035, 0.4998, 0.9975], ["Ga", 0.1683, 0.838, 0.9984], ["Ga", 0.9972, 0.9954, 0.0021], ["Ga", 0.1608, 0.3251, 0.9985], ["Ga", 0.337, 0.668, 0.9982], ["Ga", 0.3369, 0.1673, 0.0019], ["Ga", 0.4992, 0.4971, 1.0], ["Ga", 0.6653, 0.8283, 0.9993], ["Ga", 0.5029, 0.9976, 0.0003], ["Ga", 0.6725, 0.3325, 0.9999], ["Ga", 0.8337, 0.6622, 0.0015], ["Ga", 0.8327, 0.1646, 0.0027], ["N", 0.1694, 0.6699, 0.0113], ["N", 0.3361, 0.9991, 0.0135], ["N", 0.1657, 0.1638, 0.0143], ["N", 0.3283, 0.4943, 0.0117], ["N", 0.5018, 0.8312, 0.0138], ["N", 0.5048, 0.3337, 0.0134], ["N", 0.6646, 0.662, 0.0145], ["N", 0.8317, 0.9965, 0.014], ["N", 0.6674, 0.1645, 0.0148], ["N", 0.8394, 0.4976, 0.0136], ["N", 0.0003, 0.8311, 0.0139], ["N", 0.0008, 0.333, 0.0132], ["Ga", 0.1671, 0.6673, 0.0532], ["Ga", 0.3336, 0.9993, 0.0544], ["Ga", 0.1666, 0.167, 0.0548], ["Ga", 0.3325, 0.4994, 0.0536], ["Ga", 0.5005, 0.833, 0.0543], ["Ga", 0.5014, 0.334, 0.0544], ["Ga", 0.6663, 0.6663, 0.0547], ["Ga", 0.8325, 0.9988, 0.0549], ["Ga", 0.6662, 0.1663, 0.0551], ["Ga", 0.8345, 0.4993, 0.0543], ["Ga", 0.0004, 0.8328, 0.0547], ["Ga", 0.0008, 0.3342, 0.0543], ["N", 0.0, 0.5, 0.0681], ["N", 0.1667, 0.8333, 0.0681], ["N", 0.0, 0.0, 0.0681], ["N", 0.1667, 0.3333, 0.0681], ["N", 0.3333, 0.6667, 0.0681], ["N", 0.3333, 0.1667, 0.0681], ["N", 0.5, 0.5, 0.0681], ["N", 0.6667, 0.8333, 0.0681], ["N", 0.5, 0.0, 0.0681], ["N", 0.6667, 0.3333, 0.0681], ["N", 0.8333, 0.6667, 0.0681], ["N", 0.8333, 0.1667, 0.0681], ["Ga", 0.0, 0.5, 0.1092], ["Ga", 0.1667, 0.8333, 0.1092], ["Ga", 0.0, 0.0, 0.1092], ["Ga", 0.1667, 0.3333, 0.1092], ["Ga", 0.3333, 0.6667, 0.1092], ["Ga", 0.3333, 0.1667, 0.1092], ["Ga", 0.5, 0.5, 0.1092], ["Ga", 0.6667, 0.8333, 0.1092], ["Ga", 0.5, 0.0, 0.1092], ["Ga", 0.6667, 0.3333, 0.1092], ["Ga", 0.8333, 0.6667, 0.1092], ["Ga", 0.8333, 0.1667, 0.1092], ["N", 0.1667, 0.6667, 0.1227], ["N", 0.3333, 1.0, 0.1227], ["N", 0.1667, 0.1667, 0.1227], ["N", 0.3333, 0.5, 0.1227], ["N", 0.5, 0.8333, 0.1227], ["N", 0.5, 0.3333, 0.1227], ["N", 0.6667, 0.6667, 0.1227], ["N", 0.8333, 1.0, 0.1227], ["N", 0.6667, 0.1667, 0.1227], ["N", 0.8333, 0.5, 0.1227], ["N", 0.0, 0.8333, 0.1227], ["N", 1.0, 0.3333, 0.1227], ["Ga", 0.1667, 0.6667, 0.1638], ["Ga", 0.3333, 1.0, 0.1638], ["Ga", 0.1667, 0.1667, 0.1638], ["Ga", 0.3333, 0.5, 0.1638], ["Ga", 0.5, 0.8333, 0.1638], ["Ga", 0.5, 0.3333, 0.1638], ["Ga", 0.6667, 0.6667, 0.1638], ["Ga", 0.8333, 1.0, 0.1638], ["Ga", 0.6667, 0.1667, 0.1638], ["Ga", 0.8333, 0.5, 0.1638], ["Ga", 0.0, 0.8333, 0.1638], ["Ga", 1.0, 0.3333, 0.1638], ["N", 0.0, 0.5, 0.1773], ["N", 0.1667, 0.8333, 0.1773], ["N", 0.0, 0.0, 0.1773], ["N", 0.1667, 0.3333, 0.1773], ["N", 0.3333, 0.6667, 0.1773], ["N", 0.3333, 0.1667, 0.1773], ["N", 0.5, 0.5, 0.1773], ["N", 0.6667, 0.8333, 0.1773], ["N", 0.5, 0.0, 0.1773], ["N", 0.6667, 0.3333, 0.1773], ["N", 0.8333, 0.6667, 0.1773], ["N", 0.8333, 0.1667, 0.1773], ["Ga", 0.0, 0.5, 0.2185], ["Ga", 0.1667, 0.8333, 0.2185], ["Ga", 0.0, 0.0, 0.2185], ["Ga", 0.1667, 0.3333, 0.2185], ["Ga", 0.3333, 0.6667, 0.2185], ["Ga", 0.3333, 0.1667, 0.2185], ["Ga", 0.5, 0.5, 0.2185], ["Ga", 0.6667, 0.8333, 0.2185], ["Ga", 0.5, 0.0, 0.2185], ["Ga", 0.6667, 0.3333, 0.2185], ["Ga", 0.8333, 0.6667, 0.2185], ["Ga", 0.8333, 0.1667, 0.2185], ["N", 0.1667, 0.6667, 0.2319], ["N", 0.3333, 1.0, 0.2319], ["N", 0.1667, 0.1667, 0.2319], ["N", 0.3333, 0.5, 0.2319], ["N", 0.5, 0.8333, 0.2319], ["N", 0.5, 0.3333, 0.2319], ["N", 0.6667, 0.6667, 0.2319], ["N", 0.8333, 1.0, 0.2319], ["N", 0.6667, 0.1667, 0.2319], ["N", 0.8333, 0.5, 0.2319], ["N", 0.0, 0.8333, 0.2319], ["N", 1.0, 0.3333, 0.2319], ["H", 0.3333, 1.0, 0.2534], ["H", 0.1667, 0.1667, 0.2534], ["H", 0.3333, 0.5, 0.2534], ["H", 0.5, 0.8333, 0.2534], ["H", 0.6667, 0.6667, 0.2534], ["H", 0.6667, 0.1667, 0.2534], ["H", 0.8333, 0.5, 0.2534], ["H", 0.0, 0.8333, 0.2534], ["H", 1.0, 0.3333, 0.2534], ["O", 0.2593, 0.3498, 0.7797], ["O", 0.2174, 0.2194, 0.6781], ["O", 0.5107, 0.7607, 0.9048], ["O", 0.5536, 0.4829, 0.6257], ["O", 0.0985, 0.4194, 0.7424], ["O", 0.5061, 0.3059, 0.9105], ["Ge", 0.9767, 0.1437, 0.9453], ["O", 0.6474, 0.9528, 0.7919], ["O", 0.9777, 0.9122, 0.8502], ["Ge", 0.0089, 0.3807, 0.7062], ["Ge", 0.338, 0.67, 0.8126], ["O", 0.4504, 0.2026, 0.6917], ["Ge", 0.2783, 0.9178, 0.7446], ["O", 0.441, 0.9526, 0.7575], ["O", 0.9687, 0.1329, 0.7597], ["O", 0.4974, 0.226, 0.7582], ["Ge", 0.6731, 0.1598, 0.9486], ["O", 0.3935, 0.2496, 0.8321], ["O", 0.407, 0.3832, 0.7298], ["O", 0.0051, 0.0086, 0.9617], ["Ge", 0.4149, 0.5, 0.7673], ["O", 0.1654, 0.8772, 0.9605], ["O", 0.0276, 0.3763, 0.7951], ["Ge", 0.8425, 0.7193, 0.8497], ["O", 0.2159, 0.9583, 0.6762], ["O", 0.7152, 0.7176, 0.6608], ["O", 0.7122, 0.3412, 0.8682], ["O", 0.65, 0.8758, 0.6304], ["O", 0.9289, 0.1168, 0.9113], ["Ge", 0.8793, 0.0506, 0.726], ["O", 0.6679, 0.1582, 0.9122], ["O", 0.6423, 0.6704, 0.7164], ["O", 0.8161, 0.6381, 0.9638], ["O", 0.3466, 0.1656, 0.6313], ["O", 0.7345, 0.2087, 0.7605], ["Ge", 0.5875, 0.9754, 0.825], ["O", 0.8352, 0.9447, 0.6878], ["O", 0.2392, 0.7897, 0.7195], ["O", 0.8298, 0.1491, 0.9622], ["O", 0.8633, 0.6402, 0.6283], ["O", 0.4018, 0.5989, 0.7397], ["Ge", 0.0344, 0.6532, 0.6386], ["O", 0.6997, 0.3153, 0.9626], ["Ge", 0.3094, 0.135, 0.6663], ["Ge", 0.6237, 0.0219, 0.7609], ["O", 0.6915, 0.4597, 0.674], ["O", 0.9371, 0.9805, 0.6319], ["O", 0.2512, 0.5133, 0.8341], ["Ge", 0.4681, 0.5486, 0.7105], ["O", 0.4159, 0.512, 0.6759], ["Ge", 0.4739, 0.8491, 0.6411], ["O", 0.9798, 0.4762, 0.843], ["Ge", 0.2423, 0.3802, 0.6648], ["O", 0.0392, 0.2373, 0.8468], ["Ge", 0.0874, 0.302, 0.7685], ["Ge", 0.0669, 0.3891, 0.8324], ["O", 0.1045, 0.8132, 0.7613], ["Ge", 0.5814, 0.228, 0.8924], ["Y", 0.4397, 0.4547, 0.8327], ["Ge", 0.6792, 0.6543, 0.9508], ["O", 0.7141, 0.0324, 0.8498], ["O", 0.3939, 0.701, 0.9618], ["Ge", 0.789, 0.7658, 0.6945], ["O", 0.9464, 0.2003, 0.7052], ["Ge", 0.0782, 0.9057, 0.8215], ["O", 0.5273, 0.0915, 0.8161], ["Ge", 0.8105, 0.0045, 0.6501], ["O", 0.1307, 0.2863, 0.9593], ["Ge", 0.5926, 0.6738, 0.8896], ["Ge", 0.8207, 0.5004, 0.7], ["Ge", 0.9833, 0.8795, 0.7629], ["Y", 0.3483, 0.3334, 0.9282], ["Ge", 0.0974, 0.5261, 0.9263], ["O", 0.2129, 0.3682, 0.6296], ["O", 0.7326, 0.7819, 0.8665], ["O", 0.6985, 0.3107, 0.6294], ["O", 0.2179, 0.7041, 0.9178], ["O", 0.0106, 0.498, 0.6255], ["O", 0.9604, 0.4406, 0.9024], ["O", 0.4424, 0.809, 0.8344], ["O", 0.9406, 0.926, 0.7307], ["O", 0.8704, 0.1837, 0.628], ["O", 0.0896, 0.6657, 0.6733], ["Ge", 0.3629, 0.6826, 0.9264], ["O", 0.4545, 0.0877, 0.8722], ["O", 0.4503, 0.6146, 0.7976], ["O", 0.408, 0.836, 0.6753], ["O", 0.8663, 0.3683, 0.6795], ["O", 0.5585, 0.4799, 0.7792], ["O", 0.2617, 0.0632, 0.7355], ["O", 0.2473, 0.4932, 0.9205], ["O", 0.3202, 0.1761, 0.9636], ["O", 0.6875, 0.4063, 0.7253], ["O", 0.4853, 0.9963, 0.6262], ["O", 0.6856, 0.6405, 0.9148], ["Y", 0.8921, 0.0483, 0.8688], ["O", 0.9579, 0.5011, 0.7216], ["Ge", 0.8846, 0.4727, 0.8731], ["O", 0.6918, 0.5928, 0.827], ["Ge", 0.7785, 0.2454, 0.6508], ["O", 0.0344, 0.4904, 0.9599], ["O", 0.4696, 0.5172, 0.8751], ["O", 0.8917, 0.6882, 0.7021], ["O", 0.2458, 0.9486, 0.8299], ["O", 0.511, 0.5048, 0.9605], ["Ge", 0.6782, 0.33, 0.7577], ["Ge", 0.7336, 0.5902, 0.7911], ["Ge", 0.175, 0.0265, 0.9474], ["O", 0.1563, 0.8132, 0.6255], ["O", 0.7973, 0.474, 0.7803], ["O", 0.887, 0.6326, 0.8747], ["O", 0.1534, 0.4477, 0.6842], ["O", 0.9535, 0.7235, 0.8183], ["O", 0.6918, 0.8107, 0.9619], ["O", 0.5316, 0.0125, 0.9623], ["Ge", 0.6951, 0.5637, 0.6468], ["O", 0.1857, 0.1098, 0.9164], ["O", 0.7155, 0.0802, 0.6679], ["Y", 0.0415, 0.5677, 0.7666], ["O", 0.0576, 0.991, 0.7921], ["Ge", 0.4136, 0.2259, 0.7264], ["Ge", 0.4057, 0.1037, 0.8381], ["Ge", 0.2444, 0.8195, 0.683], ["O", 0.6997, 0.9721, 0.7344], ["O", 0.8151, 0.7376, 0.7704], ["O", 0.2278, 0.6797, 0.789], ["O", 0.364, 0.6856, 0.6269]]}, "structure_after_r2scan": {"lattice_angstrom": [[9.567, 5.524, 0.0], [-9.567, 5.524, 0.0], [0.0, 0.0, 47.553]], "sites_fractional": [["Ga", 0.0018, 0.498, 0.5873], ["Ga", 0.1699, 0.8359, 0.5878], ["Ga", 0.9909, 0.0003, 0.5941], ["Ga", 0.1723, 0.3377, 0.5922], ["Ga", 0.3344, 0.6666, 0.589], ["Ga", 0.3331, 0.1662, 0.5929], ["Ga", 0.5047, 0.4995, 0.5897], ["Ga", 0.6638, 0.8389, 0.5902], ["Ga", 0.4992, 0.0034, 0.5877], ["Ga", 0.6685, 0.3298, 0.5912], ["Ga", 0.8378, 0.6675, 0.588], ["Ga", 0.8381, 0.1714, 0.5887], ["N", 0.1686, 0.6669, 0.5751], ["N", 0.3324, 0.0043, 0.5758], ["N", 0.1633, 0.1647, 0.5796], ["N", 0.3384, 0.5005, 0.5767], ["N", 0.5002, 0.8352, 0.5754], ["N", 0.501, 0.3294, 0.5773], ["N", 0.671, 0.6734, 0.5777], ["N", 0.8311, 0.0013, 0.5767], ["N", 0.6702, 0.1677, 0.5759], ["N", 0.8318, 0.4981, 0.5758], ["N", 0.0001, 0.8392, 0.5773], ["N", 0.0064, 0.3341, 0.576], ["Ga", 0.1674, 0.6668, 0.5348], ["Ga", 0.3332, 0.0015, 0.5352], ["Ga", 0.166, 0.166, 0.5372], ["Ga", 0.3336, 0.4996, 0.5357], ["Ga", 0.5002, 0.8335, 0.535], ["Ga", 0.4999, 0.3317, 0.5361], ["Ga", 0.6669, 0.6679, 0.5357], ["Ga", 0.8334, 0.9999, 0.5357], ["Ga", 0.6674, 0.1673, 0.5352], ["Ga", 0.8323, 0.4989, 0.5351], ["Ga", 0.0, 0.8353, 0.5358], ["Ga", 0.0016, 0.3333, 0.5352], ["N", 0.0, 0.5, 0.522], ["N", 0.1667, 0.8333, 0.522], ["N", 0.0, 0.0, 0.522], ["N", 0.1667, 0.3333, 0.522], ["N", 0.3333, 0.6667, 0.522], ["N", 0.3333, 0.1667, 0.522], ["N", 0.5, 0.5, 0.522], ["N", 0.6667, 0.8333, 0.522], ["N", 0.5, 0.0, 0.522], ["N", 0.6667, 0.3333, 0.522], ["N", 0.8333, 0.6667, 0.522], ["N", 0.8333, 0.1667, 0.522], ["Ga", 0.0, 0.5, 0.4808], ["Ga", 0.1667, 0.8333, 0.4808], ["Ga", 0.0, 0.0, 0.4808], ["Ga", 0.1667, 0.3333, 0.4808], ["Ga", 0.3333, 0.6667, 0.4808], ["Ga", 0.3333, 0.1667, 0.4808], ["Ga", 0.5, 0.5, 0.4808], ["Ga", 0.6667, 0.8333, 0.4808], ["Ga", 0.5, 0.0, 0.4808], ["Ga", 0.6667, 0.3333, 0.4808], ["Ga", 0.8333, 0.6667, 0.4808], ["Ga", 0.8333, 0.1667, 0.4808], ["N", 0.1667, 0.6667, 0.4673], ["N", 0.3333, 1.0, 0.4673], ["N", 0.1667, 0.1667, 0.4673], ["N", 0.3333, 0.5, 0.4673], ["N", 0.5, 0.8333, 0.4673], ["N", 0.5, 0.3333, 0.4673], ["N", 0.6667, 0.6667, 0.4673], ["N", 0.8333, 1.0, 0.4673], ["N", 0.6667, 0.1667, 0.4673], ["N", 0.8333, 0.5, 0.4673], ["N", 0.0, 0.8333, 0.4673], ["N", 1.0, 0.3333, 0.4673], ["Ga", 0.1667, 0.6667, 0.4262], ["Ga", 0.3333, 1.0, 0.4262], ["Ga", 0.1667, 0.1667, 0.4262], ["Ga", 0.3333, 0.5, 0.4262], ["Ga", 0.5, 0.8333, 0.4262], ["Ga", 0.5, 0.3333, 0.4262], ["Ga", 0.6667, 0.6667, 0.4262], ["Ga", 0.8333, 1.0, 0.4262], ["Ga", 0.6667, 0.1667, 0.4262], ["Ga", 0.8333, 0.5, 0.4262], ["Ga", 0.0, 0.8333, 0.4262], ["Ga", 1.0, 0.3333, 0.4262], ["N", 0.0, 0.5, 0.4127], ["N", 0.1667, 0.8333, 0.4127], ["N", 0.0, 0.0, 0.4127], ["N", 0.1667, 0.3333, 0.4127], ["N", 0.3333, 0.6667, 0.4127], ["N", 0.3333, 0.1667, 0.4127], ["N", 0.5, 0.5, 0.4127], ["N", 0.6667, 0.8333, 0.4127], ["N", 0.5, 0.0, 0.4127], ["N", 0.6667, 0.3333, 0.4127], ["N", 0.8333, 0.6667, 0.4127], ["N", 0.8333, 0.1667, 0.4127], ["Ga", 0.0, 0.5, 0.3716], ["Ga", 0.1667, 0.8333, 0.3716], ["Ga", 0.0, 0.0, 0.3716], ["Ga", 0.1667, 0.3333, 0.3716], ["Ga", 0.3333, 0.6667, 0.3716], ["Ga", 0.3333, 0.1667, 0.3716], ["Ga", 0.5, 0.5, 0.3716], ["Ga", 0.6667, 0.8333, 0.3716], ["Ga", 0.5, 0.0, 0.3716], ["Ga", 0.6667, 0.3333, 0.3716], ["Ga", 0.8333, 0.6667, 0.3716], ["Ga", 0.8333, 0.1667, 0.3716], ["N", 0.1667, 0.6667, 0.3581], ["N", 0.3333, 1.0, 0.3581], ["N", 0.1667, 0.1667, 0.3581], ["N", 0.3333, 0.5, 0.3581], ["N", 0.5, 0.8333, 0.3581], ["N", 0.5, 0.3333, 0.3581], ["N", 0.6667, 0.6667, 0.3581], ["N", 0.8333, 1.0, 0.3581], ["N", 0.6667, 0.1667, 0.3581], ["N", 0.8333, 0.5, 0.3581], ["N", 0.0, 0.8333, 0.3581], ["N", 1.0, 0.3333, 0.3581], ["H", 0.3333, 1.0, 0.3367], ["H", 0.1667, 0.1667, 0.3367], ["H", 0.3333, 0.5, 0.3367], ["H", 0.5, 0.8333, 0.3367], ["H", 0.6667, 0.6667, 0.3367], ["H", 0.6667, 0.1667, 0.3367], ["H", 0.8333, 0.5, 0.3367], ["H", 0.0, 0.8333, 0.3367], ["H", 1.0, 0.3333, 0.3367], ["Ga", 0.0015, 0.5004, 0.9976], ["Ga", 0.1659, 0.8386, 0.9983], ["Ga", 0.9954, 0.9964, 0.0022], ["Ga", 0.1589, 0.3257, 0.9988], ["Ga", 0.3349, 0.6687, 0.9988], ["Ga", 0.3347, 0.1678, 0.0018], ["Ga", 0.4962, 0.4971, 0.0006], ["Ga", 0.6636, 0.8292, 0.9996], ["Ga", 0.5004, 0.9978, 0.0003], ["Ga", 0.6698, 0.3332, 0.9999], ["Ga", 0.831, 0.6623, 0.0009], ["Ga", 0.8302, 0.1655, 0.0028], ["N", 0.167, 0.6703, 0.0113], ["N", 0.334, 0.9996, 0.0134], ["N", 0.1639, 0.1644, 0.0143], ["N", 0.3261, 0.4951, 0.012], ["N", 0.5003, 0.832, 0.0139], ["N", 0.5025, 0.3339, 0.0135], ["N", 0.6629, 0.6627, 0.0144], ["N", 0.83, 0.9976, 0.0139], ["N", 0.6653, 0.1652, 0.0147], ["N", 0.8371, 0.4984, 0.0133], ["N", 0.9975, 0.8312, 0.0136], ["N", 0.9988, 0.3336, 0.0131], ["Ga", 0.1666, 0.6674, 0.0533], ["Ga", 0.3335, 0.9994, 0.0544], ["Ga", 0.1664, 0.1671, 0.0549], ["Ga", 0.3321, 0.4994, 0.0538], ["Ga", 0.5004, 0.8333, 0.0544], ["Ga", 0.5011, 0.3339, 0.0546], ["Ga", 0.6663, 0.6664, 0.0548], ["Ga", 0.8323, 0.999, 0.0549], ["Ga", 0.6659, 0.1664, 0.0551], ["Ga", 0.8343, 0.4996, 0.0542], ["Ga", 0.9999, 0.8327, 0.0546], ["Ga", 0.0005, 0.3344, 0.0543], ["N", 0.0, 0.5, 0.0681], ["N", 0.1667, 0.8333, 0.0681], ["N", 0.0, 0.0, 0.0681], ["N", 0.1667, 0.3333, 0.0681], ["N", 0.3333, 0.6667, 0.0681], ["N", 0.3333, 0.1667, 0.0681], ["N", 0.5, 0.5, 0.0681], ["N", 0.6667, 0.8333, 0.0681], ["N", 0.5, 0.0, 0.0681], ["N", 0.6667, 0.3333, 0.0681], ["N", 0.8333, 0.6667, 0.0681], ["N", 0.8333, 0.1667, 0.0681], ["Ga", 0.0, 0.5, 0.1092], ["Ga", 0.1667, 0.8333, 0.1092], ["Ga", 0.0, 0.0, 0.1092], ["Ga", 0.1667, 0.3333, 0.1092], ["Ga", 0.3333, 0.6667, 0.1092], ["Ga", 0.3333, 0.1667, 0.1092], ["Ga", 0.5, 0.5, 0.1092], ["Ga", 0.6667, 0.8333, 0.1092], ["Ga", 0.5, 0.0, 0.1092], ["Ga", 0.6667, 0.3333, 0.1092], ["Ga", 0.8333, 0.6667, 0.1092], ["Ga", 0.8333, 0.1667, 0.1092], ["N", 0.1667, 0.6667, 0.1227], ["N", 0.3333, 1.0, 0.1227], ["N", 0.1667, 0.1667, 0.1227], ["N", 0.3333, 0.5, 0.1227], ["N", 0.5, 0.8333, 0.1227], ["N", 0.5, 0.3333, 0.1227], ["N", 0.6667, 0.6667, 0.1227], ["N", 0.8333, 1.0, 0.1227], ["N", 0.6667, 0.1667, 0.1227], ["N", 0.8333, 0.5, 0.1227], ["N", 0.0, 0.8333, 0.1227], ["N", 1.0, 0.3333, 0.1227], ["Ga", 0.1667, 0.6667, 0.1638], ["Ga", 0.3333, 1.0, 0.1638], ["Ga", 0.1667, 0.1667, 0.1638], ["Ga", 0.3333, 0.5, 0.1638], ["Ga", 0.5, 0.8333, 0.1638], ["Ga", 0.5, 0.3333, 0.1638], ["Ga", 0.6667, 0.6667, 0.1638], ["Ga", 0.8333, 1.0, 0.1638], ["Ga", 0.6667, 0.1667, 0.1638], ["Ga", 0.8333, 0.5, 0.1638], ["Ga", 0.0, 0.8333, 0.1638], ["Ga", 1.0, 0.3333, 0.1638], ["N", 0.0, 0.5, 0.1773], ["N", 0.1667, 0.8333, 0.1773], ["N", 0.0, 0.0, 0.1773], ["N", 0.1667, 0.3333, 0.1773], ["N", 0.3333, 0.6667, 0.1773], ["N", 0.3333, 0.1667, 0.1773], ["N", 0.5, 0.5, 0.1773], ["N", 0.6667, 0.8333, 0.1773], ["N", 0.5, 0.0, 0.1773], ["N", 0.6667, 0.3333, 0.1773], ["N", 0.8333, 0.6667, 0.1773], ["N", 0.8333, 0.1667, 0.1773], ["Ga", 0.0, 0.5, 0.2185], ["Ga", 0.1667, 0.8333, 0.2185], ["Ga", 0.0, 0.0, 0.2185], ["Ga", 0.1667, 0.3333, 0.2185], ["Ga", 0.3333, 0.6667, 0.2185], ["Ga", 0.3333, 0.1667, 0.2185], ["Ga", 0.5, 0.5, 0.2185], ["Ga", 0.6667, 0.8333, 0.2185], ["Ga", 0.5, 0.0, 0.2185], ["Ga", 0.6667, 0.3333, 0.2185], ["Ga", 0.8333, 0.6667, 0.2185], ["Ga", 0.8333, 0.1667, 0.2185], ["N", 0.1667, 0.6667, 0.2319], ["N", 0.3333, 1.0, 0.2319], ["N", 0.1667, 0.1667, 0.2319], ["N", 0.3333, 0.5, 0.2319], ["N", 0.5, 0.8333, 0.2319], ["N", 0.5, 0.3333, 0.2319], ["N", 0.6667, 0.6667, 0.2319], ["N", 0.8333, 1.0, 0.2319], ["N", 0.6667, 0.1667, 0.2319], ["N", 0.8333, 0.5, 0.2319], ["N", 0.0, 0.8333, 0.2319], ["N", 1.0, 0.3333, 0.2319], ["H", 0.3333, 1.0, 0.2534], ["H", 0.1667, 0.1667, 0.2534], ["H", 0.3333, 0.5, 0.2534], ["H", 0.5, 0.8333, 0.2534], ["H", 0.6667, 0.6667, 0.2534], ["H", 0.6667, 0.1667, 0.2534], ["H", 0.8333, 0.5, 0.2534], ["H", 0.0, 0.8333, 0.2534], ["H", 1.0, 0.3333, 0.2534], ["O", 0.2436, 0.3477, 0.7792], ["O", 0.2107, 0.2265, 0.678], ["O", 0.495, 0.7632, 0.9047], ["O", 0.5457, 0.492, 0.6265], ["O", 0.0856, 0.4215, 0.7426], ["O", 0.4945, 0.3069, 0.9102], ["Ge", 0.9714, 0.146, 0.9455], ["O", 0.6274, 0.9519, 0.7913], ["O", 0.9572, 0.9148, 0.8496], ["Ge", 0.0004, 0.3859, 0.706], ["Ge", 0.3202, 0.6701, 0.8126], ["O", 0.4403, 0.2067, 0.6921], ["Ge", 0.2623, 0.9219, 0.7438], ["O", 0.4249, 0.9578, 0.7569], ["O", 0.9514, 0.133, 0.7594], ["O", 0.4823, 0.2311, 0.7582], ["Ge", 0.6662, 0.1603, 0.9484], ["O", 0.3738, 0.2476, 0.8329], ["O", 0.3962, 0.3897, 0.7298], ["O", 0.9993, 0.0108, 0.9618], ["Ge", 0.399, 0.4995, 0.7669], ["O", 0.159, 0.8782, 0.9604], ["O", 0.0127, 0.3766, 0.7949], ["Ge", 0.824, 0.7216, 0.8498], ["O", 0.2053, 0.9642, 0.6759], ["O", 0.7145, 0.7248, 0.6615], ["O", 0.698, 0.3426, 0.8681], ["O", 0.6446, 0.8789, 0.6306], ["O", 0.9223, 0.1212, 0.9114], ["Ge", 0.8638, 0.0541, 0.7251], ["O", 0.658, 0.1591, 0.9119], ["O", 0.6305, 0.6791, 0.7166], ["O", 0.8071, 0.6388, 0.9631], ["O", 0.3414, 0.1718, 0.6313], ["O", 0.7178, 0.2103, 0.7614], ["Ge", 0.5694, 0.9754, 0.8245], ["O", 0.8251, 0.9504, 0.688], ["O", 0.2289, 0.7965, 0.7186], ["O", 0.8241, 0.1513, 0.9622], ["O", 0.8573, 0.6434, 0.6283], ["O", 0.3886, 0.6031, 0.7398], ["Ge", 0.0258, 0.6532, 0.6386], ["O", 0.6884, 0.3142, 0.9623], ["Ge", 0.3015, 0.141, 0.6662], ["Ge", 0.6069, 0.0241, 0.7605], ["O", 0.6858, 0.4653, 0.674], ["O", 0.9318, 0.9843, 0.632], ["O", 0.2325, 0.5144, 0.8343], ["Ge", 0.457, 0.5565, 0.7106], ["O", 0.4085, 0.5186, 0.6759], ["Ge", 0.4672, 0.8518, 0.6409], ["O", 0.9615, 0.4788, 0.8422], ["Ge", 0.2351, 0.3871, 0.6647], ["O", 0.0205, 0.2394, 0.8471], ["Ge", 0.0718, 0.3014, 0.7684], ["Ge", 0.0488, 0.3906, 0.8324], ["O", 0.0889, 0.8153, 0.7605], ["Ge", 0.5693, 0.2277, 0.8923], ["Y", 0.4205, 0.4531, 0.8325], ["Ge", 0.6677, 0.6529, 0.9509], ["O", 0.6977, 0.0352, 0.849], ["O", 0.3805, 0.7022, 0.9619], ["Ge", 0.7817, 0.7724, 0.6958], ["O", 0.9405, 0.2058, 0.7049], ["Ge", 0.0604, 0.907, 0.8217], ["O", 0.5055, 0.0886, 0.8159], ["Ge", 0.8043, 0.0083, 0.6499], ["O", 0.1258, 0.2886, 0.9595], ["Ge", 0.5741, 0.6741, 0.8897], ["Ge", 0.8118, 0.505, 0.7004], ["Ge", 0.9665, 0.8794, 0.7628], ["Y", 0.3388, 0.3353, 0.9287], ["Ge", 0.0836, 0.5283, 0.9261], ["O", 0.2012, 0.3728, 0.6297], ["O", 0.7155, 0.7836, 0.8671], ["O", 0.6904, 0.3126, 0.6295], ["O", 0.2033, 0.7074, 0.9182], ["O", 0.0022, 0.4977, 0.6258], ["O", 0.9488, 0.4459, 0.9016], ["O", 0.4277, 0.8082, 0.8344], ["O", 0.9206, 0.9251, 0.7308], ["O", 0.8648, 0.1865, 0.6282], ["O", 0.0756, 0.67, 0.6736], ["Ge", 0.3483, 0.6859, 0.9267], ["O", 0.4418, 0.0869, 0.8723], ["O", 0.4291, 0.6119, 0.7973], ["O", 0.3968, 0.8402, 0.6747], ["O", 0.8592, 0.3718, 0.6795], ["O", 0.5428, 0.4819, 0.7798], ["O", 0.2458, 0.0684, 0.7355], ["O", 0.2337, 0.4963, 0.9205], ["O", 0.3148, 0.1767, 0.9636], ["O", 0.6774, 0.4088, 0.7254], ["O", 0.4803, 0.999, 0.6257], ["O", 0.6626, 0.6342, 0.9147], ["Y", 0.8732, 0.0509, 0.8692], ["O", 0.9484, 0.5049, 0.7217], ["Ge", 0.8694, 0.4761, 0.8727], ["O", 0.6748, 0.5955, 0.8272], ["Ge", 0.7723, 0.2491, 0.6507], ["O", 0.0161, 0.4888, 0.9593], ["O", 0.4521, 0.5197, 0.8744], ["O", 0.8798, 0.6913, 0.7044], ["O", 0.2257, 0.948, 0.8313], ["O", 0.5013, 0.5032, 0.9611], ["Ge", 0.6632, 0.3323, 0.7579], ["Ge", 0.7184, 0.5921, 0.7915], ["Ge", 0.1693, 0.0279, 0.9473], ["O", 0.1542, 0.8118, 0.6258], ["O", 0.7814, 0.4756, 0.7808], ["O", 0.8705, 0.6353, 0.8746], ["O", 0.1483, 0.4544, 0.6848], ["O", 0.9356, 0.7251, 0.8185], ["O", 0.6808, 0.8096, 0.9618], ["O", 0.5265, 0.0117, 0.9621], ["Ge", 0.6896, 0.5705, 0.6471], ["O", 0.178, 0.1128, 0.9166], ["O", 0.7075, 0.0838, 0.6676], ["Y", 0.0261, 0.5682, 0.7669], ["O", 0.0418, 0.9911, 0.7918], ["Ge", 0.3991, 0.2301, 0.7263], ["Ge", 0.3875, 0.1023, 0.8387], ["Ge", 0.2333, 0.8245, 0.6821], ["O", 0.6844, 0.9792, 0.7334], ["O", 0.7988, 0.7386, 0.7705], ["O", 0.2105, 0.6833, 0.7895], ["O", 0.3596, 0.6877, 0.627]]}, "definitions": "The barrier for holes is the channel's valence edge less the insulator's, and that for electrons is the insulator's conduction edge less the channel's. By our own rule, the glass's valence edge passes over one filled level for every 20 anions, which in oxides usually puts it 0.2 to 0.7 eV under the highest, and with nitrogen can put it further. Its conduction edge passes over up to as many empty levels that are spread over fewer than ten atoms.", "run_times": ["r²SCAN and HSE06 on the channel's crystal (4 atoms): 11 s on 16 vCPUs (Intel Xeon).", "melt, quench and vibrations of the glass with PET-MAD, 6 runs (112 atoms): 849 to 1,936 s each on 4 vCPUs (AMD EPYC, Intel Xeon).", "r²SCAN relaxation of the glass in the DFT code, 6 runs (112 atoms): 132 to 622 s each on 16 vCPUs (AMD EPYC, Intel Xeon).", "levels of the glass in the DFT code, once with HSE06 and twice with dielectric-dependent PBE0, 6 runs (112 atoms): 370 to 989 s each on 16 vCPUs (AMD EPYC, Intel Xeon).", "melt and quench of the insulator on the channel with PET-MAD, 10 runs (295 atoms): 772 to 1,711 s each on 16 vCPUs (AMD EPYC, Intel Xeon).", "r²SCAN relaxation of the stack in the DFT code, 10 runs (385 atoms): 399 to 1,379 s each on 16 vCPUs (AMD EPYC, Intel Xeon)."]}